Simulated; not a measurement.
{"formula": "C9H24Al2N2", "space_group": "P2/c", "property": "electric field gradients and quadrupole couplings", "method": {"name": "r²SCAN+rVV10", "program": "dft", "known_error": "In our tests on 74 crystals, 83 quadrupole couplings of various elements lay typically 10% from the measured ones, and within 25% four times in five, though small ones can be far off."}, "notes": ["The gradients are for atoms at rest. Vzz is the tensor's principal value of largest size. A coupling is the size of eQVzz/h, for the isotope's tabulated quadrupole moment Q (Stone, IAEA, INDC(NDS)-0833, 2021). A site's number counts its element's sites in the structure's order.", "Our tests had no ²H, and no ¹⁴N in a molecule. Where water or a CH₃, NH₃ or NH₄ group turns, a measured coupling is an average, and can be far smaller.", "The remaining notes are on the crystal's structure and ground state.", "In a crystal of molecules, the gap in r²SCAN+rVV10 was typically 35 to 45% narrower than by G₀W₀ in our tests."], "values": {"sites": {"N": {"Vzz_1e21_V_per_m2": -7.77, "asymmetry": 0.1, "isotope": "14N", "quadrupole_coupling_size_MHz": 3.84, "highest_NQR_line_MHz": 2.98}, "H1": {"Vzz_1e21_V_per_m2": 2.57, "asymmetry": 0.04, "isotope": "2H", "quadrupole_coupling_size_MHz": 0.177, "highest_NQR_line_MHz": 0.135}, "H2": {"Vzz_1e21_V_per_m2": 2.91, "asymmetry": 0.06, "isotope": "2H", "quadrupole_coupling_size_MHz": 0.201, "highest_NQR_line_MHz": 0.154}, "H3": {"Vzz_1e21_V_per_m2": 2.88, "asymmetry": 0.06, "isotope": "2H", "quadrupole_coupling_size_MHz": 0.199, "highest_NQR_line_MHz": 0.152}, "H4": {"Vzz_1e21_V_per_m2": 2.87, "asymmetry": 0.06, "isotope": "2H", "quadrupole_coupling_size_MHz": 0.199, "highest_NQR_line_MHz": 0.152}, "H5": {"Vzz_1e21_V_per_m2": 2.73, "asymmetry": 0.12, "isotope": "2H", "quadrupole_coupling_size_MHz": 0.188, "highest_NQR_line_MHz": 0.147}, "H6": {"Vzz_1e21_V_per_m2": 2.9, "asymmetry": 0.06, "isotope": "2H", "quadrupole_coupling_size_MHz": 0.201, "highest_NQR_line_MHz": 0.153}, "H7": {"Vzz_1e21_V_per_m2": 2.82, "asymmetry": 0.12, "isotope": "2H", "quadrupole_coupling_size_MHz": 0.195, "highest_NQR_line_MHz": 0.152}, "H8": {"Vzz_1e21_V_per_m2": 2.75, "asymmetry": 0.08, "isotope": "2H", "quadrupole_coupling_size_MHz": 0.19, "highest_NQR_line_MHz": 0.146}, "H9": {"Vzz_1e21_V_per_m2": 2.89, "asymmetry": 0.06, "isotope": "2H", "quadrupole_coupling_size_MHz": 0.199, "highest_NQR_line_MHz": 0.153}, "H10": {"Vzz_1e21_V_per_m2": 2.66, "asymmetry": 0.07, "isotope": "2H", "quadrupole_coupling_size_MHz": 0.184, "highest_NQR_line_MHz": 0.141}, "H11": {"Vzz_1e21_V_per_m2": 2.88, "asymmetry": 0.06, "isotope": "2H", "quadrupole_coupling_size_MHz": 0.199, "highest_NQR_line_MHz": 0.152}, "H12": {"Vzz_1e21_V_per_m2": 2.76, "asymmetry": 0.07, "isotope": "2H", "quadrupole_coupling_size_MHz": 0.19, "highest_NQR_line_MHz": 0.146}, "Al": {"Vzz_1e21_V_per_m2": 6.25, "asymmetry": 0.26, "Vzz_axis": "at 82° to its shortest bond (to C)", "isotope": "27Al", "quadrupole_coupling_size_MHz": 22.1, "highest_NQR_line_MHz": 6.56}, "C1": {"Vzz_1e21_V_per_m2": -2.62, "asymmetry": 0.72}, "C2": {"Vzz_1e21_V_per_m2": 4.42, "asymmetry": 0.8}, "C3": {"Vzz_1e21_V_per_m2": -2.14, "asymmetry": 0.11}, "C4": {"Vzz_1e21_V_per_m2": -2.06, "asymmetry": 0.06}, "C5": {"Vzz_1e21_V_per_m2": 3.02, "asymmetry": 0.05}}}, "structure": {"cell": {"a": 7.598, "b": 7.19, "c": 12.596, "beta": 114.47}, "sites": [["N", "4g", 0.1711, 0.1931, 0.2926], ["H", "4g", 0.0015, 0.0178, 0.8214], ["H", "4g", 0.1652, 0.3259, 0.8196], ["H", "4g", 0.1597, 0.2803, 0.6159], ["H", "4g", 0.1783, 0.0757, 0.5451], ["H", "4g", 0.2214, 0.2166, 0.1412], ["H", "4g", 0.2045, 0.2979, 0.9667], ["H", "4g", 0.2664, 0.4217, 0.2245], ["H", "4g", 0.3465, -0.0031, 0.4163], ["H", "4g", 0.3765, 0.2296, 0.6037], ["H", "4g", 0.3621, 0.0104, 0.7793], ["H", "4g", 0.3847, 0.3982, 0.9316], ["H", "4g", 0.4728, 0.175, 0.3783], ["Al", "4g", 0.1187, 0.3595, 0.4067], ["C", "2e", 0, 0.0704, 0.25], ["C", "4g", 0.165, 0.3063, 0.1906], ["C", "4g", 0.2188, 0.2233, 0.5569], ["C", "4g", 0.2281, 0.3921, 0.9055], ["C", "4g", 0.3492, 0.0811, 0.3451]], "relaxed_in": "r²SCAN+rVV10", "starting_structure": "a measured one from the Crystallography Open Database"}, "ground_state": {"method": "r²SCAN+rVV10", "program": "dft", "energy_above_hull_meV_per_atom": 227, "magnetic_order": "none"}, "notes_on_the_results": {"notes": ["By Löwdin's projections, Al's p orbital along the axis of Vzz holds 0.31 electrons, and the two across it 0.49 each on average. These counts move charge from anions to cations, so they compare only between sites with like neighbours, and to about 0.03 electron. In our tests an imbalance of under 0.2 electron followed the gradient poorly.", "The remaining notes are on the crystal's structure and ground state.", "Its volume ends 7% smaller than in the measured structure from which it began. The calculation leaves out thermal and zero-point expansion."]}, "run_times": {"this_property": ["r²SCAN+rVV10 single point with electric field gradients (74 atoms, 60 k-points): 13 s on 16 vCPUs (AMD EPYC).", "r²SCAN+rVV10 single point (74 atoms, 60 k-points): 25 s on 16 vCPUs (AMD EPYC).", "Together these used 10 vCPU-minutes."]}}